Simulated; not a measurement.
{"formula": "Co3B", "space_group": "Pnma", "property": "orbital make-up of the electronic states", "method": {"name": "r²SCAN, with Löwdin's projections of the states", "program": "our DFT code", "known_error": "In our tests on 61 crystals, our DFT code and VASP agreed within 0.05 eV on a centre and 1 point on a share nine times in ten, but another choice of orbitals often changes a share by 10 to 60% of itself, and typically moves a centre by 0.1 eV, or by 0.3 for an early metal's d and 0.7 for a metal's p."}, "notes": ["Our DFT code projects the states on free atoms' orbitals, made orthogonal by Löwdin's method, and our own script averages over energy, so counts and shares are approximate.", "A shell's centre is the mean energy of the middle 80% of its filled states, over all its element's atoms, and its marks are the means around their 10% and 90% points. Its count includes its share of the bonds, so a formally empty shell has one too.", "Energies are from the Fermi level, and states are counted down to −12 eV, or −17 for B 2p. A shell may have gaps between its marks, so its centre is a mean and needn't be a level. Weight in a distant band can pull a mark far out, and the centre too.", "Densities of states are of both spins, and are converged to about 5%, except beside narrow peaks and in dips. Those at the Fermi level are averaged over about 0.1 eV, so beside a steep edge they take in its tail.", "The rest of the states lies in shells that aren't named, such as most elements' outer s, or in no orbital, as between the atoms. Most metals' empty p shells aren't projected on, so their neighbours' counts and shares take in part of that weight.", "The remaining notes are on the crystal's structure and ground state.", "r²SCAN puts the magnetic metals Cr, Fe and Co too low in energy beside many of their compounds, so one that has been made can seem unstable, most of all where that element is among its competing phases.", "r²SCAN can give a metal moments that are too large, or that the real one lacks, and can choose the wrong order."], "structure": {"cell": {"a": 5.11, "b": 6.571, "c": 4.403}, "sites": [["Co", "4c", 0.0228, 0.25, 0.1344], ["Co", "8d", 0.1838, 0.0594, 0.6507], ["B", "4c", 0.3801, 0.25, 0.9392]], "relaxed_in": "r²SCAN", "starting_structure": "a measured one from the Crystallography Open Database"}, "values": {"filled_shells": {"Co 3d": {"electrons_per_atom": 7.8, "centre_eV": -2.72, "lower_mark_eV": -5.1, "upper_mark_eV": -0.8}, "B 2p": {"electrons_per_atom": 2.8, "centre_eV": -4.92, "lower_mark_eV": -7.1, "upper_mark_eV": -2.0}}, "states_at_the_fermi_level_per_eV_per_atom": 0.78, "mean_states_per_eV_per_atom_in_ranges_from_the_fermi_level": {"−1.5 to 0 eV": 0.91, "−0.3 to 0 eV": 0.99, "0 to 0.3 eV": 0.65, "0 to 1.5 eV": 0.79}, "shares_at_the_fermi_level_percent": {"Co 3d": 89, "B 2p": 6, "the rest": 5}, "states_at_the_fermi_level_per_eV_per_atom_of_its_element": {"Co 3d": 0.93, "B 2p": 0.18}}, "ground_state": {"method": "r²SCAN", "program": "our DFT code", "energy_above_hull_meV_per_atom": 36, "magnetic_order": "ferromagnetic"}, "notes_on_the_results": {"notes": ["Within 1.5 eV of the Fermi level the density of states, per eV and atom and averaged over about 0.1 eV, is highest (1.59) at the lower end of that range. Within 1.5 eV of the Fermi level it is lowest (0.40) at the upper end of that range."]}, "run_times": {"this_property": ["Our DFT code, r²SCAN single point with density of states (16 atoms, 336 k-points, 1,950-point k-mesh for the density of states, spin-polarised): 1.8 min on 16 vCPUs (AMD EPYC)."]}}